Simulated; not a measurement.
{"property": "formation energy and charge levels of a defect in a 2D semiconductor or insulator", "host": "monolayer HfS₂ (1T)", "formula": "HfS2", "defect": "an adatom of Ga", "symbol": "Ga_ad", "series": ["Adatoms on monolayer HfS₂, with what is put in changing", "Monolayers with Ga as an adatom, with the host changing"], "method": "Plane-wave PAW DFT in our DFT code, on a free-standing monolayer that repeats only in its plane, with no symmetry and no vibrations. r²SCAN+rVV10 made 83 rough relaxations in a cell of 36 sites at one k-point, from different sites, remade bonds, random moves and net spins, and from the lowest neutral shapes among 120 relaxations in a learned potential. The search had no starts from the learned potential PET-MAD. In 3,051 other cases its starts gave a neutral form over 0.1 eV (4% of a typical gap) below the other first starts' in 1.0%, and such a form of another defect in 2.4%. That test covered only neutral states. r²SCAN+rVV10 relaxed the lowest few at each charge in the main cell of 108 sites at Γ, and HSE06, which has no dispersion here, relaxed the lowest few of those, and each charge's shape at the next. r²SCAN+rVV10 also tried HSE06's lowest. rev-vdW-DF2 relaxed only r²SCAN+rVV10's lowest, or failing that HSE06's. Each of these three functionals has its own lattice, which is held. Forces were brought under 0.025 eV/Å. The charges from −2 to +2 were tried. The screened hybrid is a single point on HSE06's structure. It is r²SCAN with a share of exact exchange that follows the sheet's calculated screening, from 10% at short range to 100% at long range. Spin–orbit coupling is only in the values that name it, which are single points with any moment along the normal. Each listed charge's lowest state in the main cell was tested by our DFT code's search for lower electronic states. A charged cell is corrected to a lone defect by our own form of the dielectric-slab correction (after Komsa and others, Phys. Rev. X 4, 031044), with r²SCAN+rVV10's static polarisabilities and the far atoms' potentials.", "lab_check_and_known_error": "This kind missed its lab check for levels, sites and ionisation energies, and passed it for the type of doping. The levels were measured by tunnelling in Mo and W dichalcogenides on substrates, while these sheets are free, and are themselves uncertain by 0.1 to 0.35 eV. With spin–orbit shifts added, HSE06's one-electron levels missed 21 measured depths by 0.30 eV on average (14% of the gap, against a mark of 10%), mostly by being shallower, and ordered 87% of clearly different pairs rightly. Its charge transition levels missed 12 by 0.29 eV (15%), the screened hybrid's by 0.27 (14%), and both ordered only 55% rightly. HSE06 had the measured type of doping in 24 of 26 cases, and the site, shape or spin in 10 of 14, some of them measured on thicker crystals, and two hosts' ionisation energies missed by 3% on average. Before doubtful measurements were set aside those were 25 of 29, 10 of 15 and, for three hosts, 6%. No formation energy was checked against a measurement. In r²SCAN+rVV10, and mostly in Mo and W dichalcogenides, a cell about twice as large moved formation energies and levels by 0.02 eV on average (under 1% of the mean energy or gap), though a shallow carrier's can move by 0.2. In that functional VASP repeated 49 formation energies to 0.02 eV on average (0.7% of their mean size), and 99 levels to under 0.01 eV (0.3% of the gap). In 59 cases from across this kind, a search with three times the starts found an HSE06 state that was over 0.1 eV lower (4% of a typical gap) at 10 of 195 charges, by up to 0.85 eV, though at none in a Mo or W dichalcogenide.", "definitions": "A defect counts as named while its guests stay near their sites and no other atom leaves its own by most of a bond. Other defects of the same atoms, such as swaps, weren't searched in full. Charge transition levels are thermodynamic, between the lowest shapes and spins found at each charge, and include the weakly screened energy of charging a sheet in vacuum. Of the band gaps, only the screened hybrid's and G₀W₀'s have that energy too, so a level just beyond another method's edge (a negative depth) can be inside a free sheet's gap. The screened hybrid's depths can be a few tenths of an eV too large, as its gap is mostly wider than G₀W₀'s and lacks spin–orbit coupling. A substrate or a dielectric would narrow the gap, and make donors and acceptors shallower. A carrier spreads over the cell if its mean weight on the outer half of the atoms is over 60% of that on all. A charge that is only such a carrier isn't counted, and a method that doesn't hold a charge has no value for its levels. A defect that is positive at mid-gap acts as a donor, and one that is negative as an acceptor, while a neutral one may still be a deep trap. There two charges are given where a level lies within 0.1 eV, and a neutral defect's spread carrier counts as given up. The screening length is 2π times the in-plane polarisability. One-electron levels are Kohn–Sham eigenvalues above that method's valence band, aligned by the far atoms with no charge correction. They're among the ten bands on either side of the last filled one, less those that spread over the cell. Without spin or spin–orbit coupling each holds two electrons. HSE06's solid reservoirs have r²SCAN+rVV10's cells, which are scaled to its own minimum unless they hold layers, chains or molecules. In a limit that is rich in one of the host's elements, the monolayer sets the other's, and no further compound is considered. A method in which the monolayer is unstable against its elements has no such limits. Heights count from the bent sheet, and nearest atoms are in Å from the defect's middle, with z along the normal. Moments are Hirshfeld's. A small v is a vacancy.", "notes": ["At the charge -1, HSE06 didn't hold a further electron at the defect.", "At the charge -2, r²SCAN+rVV10 didn't hold a further electron at the defect.", "In the screened hybrid the charge +2 is stable over less than 0.15 eV, which is within the method's error."], "host_values": {"lattice_constants_Å": {"HSE06": [3.649], "r²SCAN+rVV10": [3.633], "rev-vdW-DF2": [3.629]}, "bonds_in_HSE06_Å": {"Hf–S": [2.55]}, "band_gap_eV": {"HSE06": 2.18, "screened hybrid": 3.05, "r²SCAN+rVV10": 1.63, "rev-vdW-DF2": 1.22, "r²SCAN+rVV10 with spin–orbit coupling": 1.56, "G₀W₀ from r²SCAN, on HSE06's structure": 3.04}, "valence_band_from_the_vacuum_eV": {"HSE06": -7.06, "screened hybrid": -7.5, "r²SCAN+rVV10": -6.71, "rev-vdW-DF2": -6.52, "r²SCAN+rVV10 with spin–orbit coupling": -6.64}, "static_screening_length_in_r²SCAN+rVV10_Å": 101.8, "carriers_trapped_by_the_perfect_sheet": {"about": "In the same cells and methods, the sheet with no defect was searched for a pair of holes or of electrons that traps itself, from joined atoms and broken bonds, and in HSE06 for a single carrier, from a few distortions. A positive depth means that they are lower trapped than in the band, and a negative one that the state is metastable. No barrier to trapping was calculated, and none of this was checked against a measurement.", "states": [{"carriers": "two holes", "structure_in_HSE06": "Of the host's atoms, these have drawn together: S–S from 3.65 to 2.09 Å. Of the host's atoms, these have drawn apart: Hf–S from 2.55 to 3.66 Å (×2). The sheet bends by 0.2 Å across the cell.", "transition": "(+2/0)", "above_the_valence_band_eV": {"HSE06": -0.27, "screened hybrid": 0.06, "r²SCAN+rVV10": -0.7}}]}, "formation_energy_eV_per_formula_unit": {"HSE06": -5.32, "r²SCAN+rVV10": -5.21, "rev-vdW-DF2": -4.72}}, "formation_energy_when_neutral_eV": {"caution": "Some of these results are doubtful; see the notes after them.", "from solid Ga (Cmce)": {"HSE06": 0.76, "r²SCAN+rVV10": 0.79, "rev-vdW-DF2": 0.3}, "notes_on_the_results": {"caution": ["A carrier spreads over the cell, so this value depends on the cell's size. In r²SCAN+rVV10 it moves by +0.06 eV from Γ to the zone's boundary."]}}, "energy_released_as_the_free_neutral_atom_joins_the_sheet_eV": {"HSE06": 1.88, "r²SCAN+rVV10": 2.24, "rev-vdW-DF2": 2.36}, "charge_with_the_Fermi_level_at_mid_gap": {"HSE06": "+1", "screened hybrid": "+1", "r²SCAN+rVV10": "+1", "rev-vdW-DF2": "+1"}, "charges_stable_within_the_gap": {"HSE06": [1, 0], "screened hybrid": [2, 1, 0]}, "charge_transition_levels": [{"transition": "(+2/+1)", "from_the_vacuum_eV": {"HSE06": -7.31, "screened hybrid": -7.24, "r²SCAN+rVV10": -7.19, "rev-vdW-DF2": -7.39, "r²SCAN+rVV10 with spin–orbit coupling": -7.19}, "above_the_valence_band_eV": {"HSE06": -0.25, "screened hybrid": 0.26, "r²SCAN+rVV10": -0.48, "rev-vdW-DF2": -0.87, "r²SCAN+rVV10 with spin–orbit coupling": -0.55}, "below_the_conduction_band_eV": {"HSE06": 2.44, "screened hybrid": 2.8, "r²SCAN+rVV10": 2.11, "rev-vdW-DF2": 2.09, "r²SCAN+rVV10 with spin–orbit coupling": 2.11}, "notes_on_the_results": {"caution": ["In HSE06 and the screened hybrid the perfect sheet's own level for trapped holes is deeper than this one or within 0.2 eV of it, so in this step the defect holds them little better, if at all."]}}, {"transition": "(+1/0)", "caution": "Some of these results are doubtful; see the notes after them.", "from_the_vacuum_eV": {"HSE06": -5.15, "screened hybrid": -5.13, "r²SCAN+rVV10": -5.32, "rev-vdW-DF2": -5.52, "r²SCAN+rVV10 with spin–orbit coupling": -5.31}, "above_the_valence_band_eV": {"HSE06": 1.91, "screened hybrid": 2.36, "r²SCAN+rVV10": 1.39, "rev-vdW-DF2": 1.0, "r²SCAN+rVV10 with spin–orbit coupling": 1.33}, "below_the_conduction_band_eV": {"HSE06": 0.28, "screened hybrid": 0.69, "r²SCAN+rVV10": 0.24, "rev-vdW-DF2": 0.23, "r²SCAN+rVV10 with spin–orbit coupling": 0.23}, "notes_on_the_results": {"caution": ["A carrier spreads over the cell, so this is a shallow, band-like level whose depth is mostly set by the cell's size, above all in the screened hybrid. In r²SCAN+rVV10 it moves by +0.05 eV from Γ to the zone's boundary."]}}], "agreement_of_the_methods": "HSE06, r²SCAN+rVV10 and rev-vdW-DF2 agree on the sign of the formation energy from the elements, and span 0.49 eV, or 62% of the largest. HSE06, screened hybrid, r²SCAN+rVV10 and rev-vdW-DF2 agree on its charge at mid-gap. From the vacuum, the 4 functionals' (+2/+1) levels span 0.20 eV, or 9% of HSE06's gap. From the vacuum, the 4 functionals' (+1/0) levels span 0.39 eV, or 18% of HSE06's gap.", "states": [{"charge": 2, "method": "HSE06", "net_spin_μB": 1, "structure": "One Ga lies 1.33 Å beyond the sheet's outer plane of atoms, in line with a site of Hf along the normal, with 3 S at 2.40 Å and 1 Hf at 3.16 Å. The sheet bends by 0.2 Å across the cell.", "largest_moments_μB": ["Ga 0.54", "S 0.09", "S 0.09", "S 0.09"], "Bader_charges_e": ["Ga +1.02"], "one_electron_levels_in_the_gap_eV": {"HSE06": ["1.29: down, empty, 46% on Ga, 44% on S, 10% on Hf"], "r²SCAN+rVV10 with spin–orbit coupling": ["0.78: empty"]}, "charge_correction_eV": 2.06, "nearest_atoms": ["Ga 0.00 0.00 2.56", "S 1.71 -0.99 1.20", "S -1.72 -0.99 1.20", "S 0.00 1.98 1.20", "Hf 0.00 0.01 -0.60"], "next_states_found": [{"higher_by_eV": {"HSE06": 0.01}, "net_spin_μB": 1, "structure": "One Ga lies 1.29 Å beyond the sheet's outer plane of atoms, in line with a site of S on the sheet's far side along the normal, with 3 S at 2.39 Å. The sheet bends by 0.2 Å across the cell."}]}, {"charge": 1, "method": "HSE06", "net_spin_μB": 0, "structure": "One Ga lies 1.87 Å beyond the sheet's outer plane of atoms, in line with a site of S on the sheet's far side along the normal, with 3 S at 2.78 Å.", "Bader_charges_e": ["Ga +0.75"], "one_electron_levels_in_the_gap_eV": {"HSE06": [], "r²SCAN+rVV10 with spin–orbit coupling": []}, "charge_correction_eV": 0.58, "nearest_atoms": ["Ga 0.00 0.00 3.23", "S 1.79 1.03 1.36", "S 0.00 -2.07 1.36", "S -1.79 1.03 1.36", "Hf 0.00 2.13 -0.15", "Hf 1.85 -1.07 -0.15", "Hf -1.85 -1.07 -0.15"], "next_states_found": [{"higher_by_eV": {"HSE06": 0.02}, "net_spin_μB": 0, "structure": "One Ga lies 1.93 Å beyond the sheet's outer plane of atoms, in line with a site of Hf along the normal, with 3 S at 2.81 Å and 1 Hf at 3.57 Å."}]}, {"charge": 0, "method": "HSE06", "net_spin_μB": 1, "structure": "One Ga lies 1.81 Å beyond the sheet's outer plane of atoms, in line with a site of S on the sheet's far side along the normal, with 3 S at 2.74 (×2) and 2.75 Å.", "Bader_charges_e": ["Ga +0.73"], "electrons_spread_over_the_cell": 1, "one_electron_levels_in_the_gap_eV": {"HSE06": [], "r²SCAN+rVV10 with spin–orbit coupling": []}, "nearest_atoms": ["Ga 0.00 0.00 3.16", "S -1.78 1.02 1.37", "S 1.79 1.03 1.36", "S 0.00 -2.07 1.36", "Hf 0.01 2.12 -0.15", "Hf -1.84 -1.08 -0.15", "Hf 1.85 -1.08 -0.15"], "next_states_found": [{"higher_by_eV": {"HSE06": 0.02}, "net_spin_μB": 1, "structure": "One Ga lies 1.87 Å beyond the sheet's outer plane of atoms, in line with a site of Hf along the normal, with 3 S at 2.75 (×2) and 2.78 Å and 1 Hf at 3.52 Å."}]}], "lowest_neutral_shapes_of_the_search": [{"method": "r²SCAN+rVV10, roughly, in the small cell", "above_the_lowest_eV": 0.0, "net_spin_μB": 1, "structure": "One Ga lies 1.75 Å beyond the sheet's outer plane of atoms, in line with a site of S on the sheet's far side along the normal, with 3 S at 2.68 and 2.71 (×2) Å."}, {"method": "r²SCAN+rVV10, roughly, in the small cell", "above_the_lowest_eV": 0.01, "net_spin_μB": 1, "structure": "One Ga lies 1.83 Å beyond the sheet's outer plane of atoms, in line with a site of Hf along the normal, with 3 S at 2.70, 2.72 and 2.75 Å and 1 Hf at 3.45 Å."}], "run_times": ["r²SCAN+rVV10 single point in our DFT code (36 atoms): 14 s on 4 vCPUs (AMD EPYC).", "r²SCAN+rVV10 rough relaxations of the search, up to eight in turn, in our DFT code, 14 runs (37 atoms): 107 to 2,841 s each on 4 vCPUs (AMD EPYC 9755).", "relaxations with a learned potential, and not DFT (37 atoms): 5 s on one shared H100.", "r²SCAN+rVV10 single point in our DFT code, 5 runs (108 to 109 atoms): 43 to 268 s each on 16 vCPUs (AMD EPYC, AMD EPYC 9755).", "r²SCAN+rVV10 relaxation in our DFT code, 10 runs (109 atoms): 147 to 820 s each on 16 vCPUs (AMD EPYC 9755, Intel Xeon 6975P-C).", "HSE06 single point in our DFT code (108 atoms): 17 s on one H200.", "HSE06 relaxation in our DFT code, 9 runs (109 atoms): 14 to 26 s each on one H100.", "HSE06 search for a lower electronic state in our DFT code, 6 runs (109 atoms): 32 to 72 s each on one H100.", "r²SCAN+rVV10 search for a lower electronic state in our DFT code, 6 runs (109 atoms): 405 to 587 s each on 16 vCPUs (AMD EPYC 9755, Intel Xeon 6975P-C).", "screened hybrid single point in our DFT code (108 atoms): 38 s on one H200.", "screened hybrid single point with a search for a lower electronic state in our DFT code, 3 runs (109 atoms): 43 to 152 s each on one H100.", "rev-vdW-DF2 single point in our DFT code (108 atoms): 30 s on 16 vCPUs (AMD EPYC).", "rev-vdW-DF2 relaxation with a search for a lower electronic state in our DFT code, 3 runs (109 atoms): 140 to 386 s each on 16 vCPUs (AMD EPYC 9755).", "r²SCAN+rVV10 spin–orbit single point in our DFT code (108 atoms): 22 s on one H100.", "r²SCAN+rVV10 spin–orbit single point with a search for a lower electronic state in our DFT code, 3 runs (109 atoms): 21 to 60 s each on one H100."]}